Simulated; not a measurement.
{"material": "A monolayer of CuInP₂S₆, of CuInP₂S₆'s type, at −1% biaxial strain", "series": ["A monolayer of CuInP₂S₆: the biaxial strain changes"], "method": "Plane-wave PAW DFT in VASP, with static nuclei and a dipole correction, for a free-standing layer. It's relaxed in r²SCAN+rVV10 at 600 eV and 6×6 k-points, and everything is relaxed again in each of r²SCAN, PBEsol and LDA. The strain is from each method's own relaxed lattice (positive is tensile), and is held. No larger cell was tried, so an antipolar or other form could lie lower. HSE06 gives single points on the r²SCAN+rVV10 structures, at 450 eV and 3×3 k-points. Levels are generalised Kohn–Sham ones, on the mesh and the lines of symmetry, or for HSE06 on its mesh and at the main method's edges and valleys. Spin–orbit coupling is left out unless it's named, and starts with spin were tried in r²SCAN+rVV10. The layer's type of structure is assumed, and it may never have been made in that form. The polar form is tested by shaking it and relaxing it again without symmetry, in one cell. A reversal is the same in every cell, on the polar form's lattice. Its path is a climbing-image elastic band without symmetry, by way of the lowest of several forms that lie midway between the polarities. Any other of those that lies under that band's top gets a band too, and the lowest top, to within 1%, is the barrier. It's tested for a lower way beside it, by its curvatures or, if it's a midway form, by a shake. HSE06's barrier is only the highest of its energies at the summits and wells of r²SCAN+rVV10's path, and not its own saddle's. Real layers switch by nuclei and moving walls, so the barrier gives no coercive field or Curie temperature. The FFT grids are set by hand, so that compared runs share them, and VASP warns wherever one is under its accurate size.", "definitions": "The cell is hexagonal, with 10 atoms. The polar shift is the height of the mobile ion (Cu or Ag) over the middle of the chalcogens' two planes. The potential's step is the electrostatic potential in the vacuum above less that below, and so is positive where the dipole points up. An electron's vacuum level is that much higher below than above. The polarisation is the dipole per area, which is ε₀ times the step. The barrier is the top of the path over the polar form, with that form's lattice held.", "known_errors": ["Against measurements, r²SCAN+rVV10's mean absolute error, as a share of their mean, is 0.4% for lattice constants (16 values; 8% in changes between like cases, with 15 of 16 the right way; mark met); 21% for polar displacements in the types of NbOI₂ and CuInP₂S₆ (8 values, mostly too low; 33% in changes between like cases, with 5 of 5 the right way; mark missed); 5% for the metals' pairing in NbOI₂'s type (3 values, mostly too high; 16% in changes between like cases, with 3 of 3 the right way; mark met); and it's right on whether one cell is polar, antipolar or centred for 17 of 17 compounds (mark met). The marks are our own, and were set beforehand. Nearly all those measurements are of bulk crystals, and some at room temperature. They don't include the lattices of SnS, SnSe, GeS or GeSe, on which the methods differ far more.", "Polarisations and barriers weren't checked against measurements. In an early sample of these monolayers, r²SCAN+rVV10's barriers differ from the RPA's by 4.6% (4 cases, mostly above, and 8% at worst). A barrier depends steeply on the lattice. Repeats with other shakes and four times the search found no lower form, and moved the relaxed barriers by up to 0.2 meV a cell in SnS, GeSe and In₂Se₃, and 2.5 meV (0.9%) in CuInP₂S₆.", "In an early sample, Quantum ESPRESSO differs from VASP by 0.1% (2 cases, mostly below, and 0.8% at worst) in the polarisation, and 3.0% (2 cases, and 47% at worst) in the barrier. Each such percentage is the sum of the differences' sizes over the sum of the values'. A later case can differ by more than the sample's worst.", "Band edges and gaps weren't checked against measurements. These methods' gaps, HSE06's included, are usually under a free layer's quasiparticle gap."], "verdict": {"r²SCAN+rVV10": "The polar form is a local minimum.", "r²SCAN": "The polar form is a local minimum.", "PBEsol": "The polar form is a local minimum.", "LDA": "The polar form is a local minimum.", "methods_agree_on_whether_it_has_a_stable_polar_form": "yes"}, "form_relaxed_from_a_polar_start": {"r²SCAN+rVV10": {"lattice_A": [6.026], "thickness_A": 3.37, "polar_shift_A": 1.364}, "r²SCAN": {"lattice_A": [6.053], "thickness_A": 3.38, "polar_shift_A": 1.391}, "PBEsol": {"lattice_A": [5.988], "thickness_A": 3.37, "polar_shift_A": 1.375}, "LDA": {"lattice_A": [5.926], "thickness_A": 3.34, "polar_shift_A": 1.376}, "r²SCAN+rVV10_bonds_A": ["In: 3 S at 2.57, 3 S at 2.72", "Cu: 3 S at 2.20"], "tension_along_x_and_y_N_per_m": {"r²SCAN+rVV10": [-1.07, -1.07], "r²SCAN": [-1.02, -1.02], "PBEsol": [-0.99, -0.99], "LDA": [-1.1, -1.1]}, "polarisation_pC_per_m": {"r²SCAN+rVV10": 4.26, "r²SCAN": 4.42, "PBEsol": 3.65, "LDA": 3.5, "HSE06": 4.35}, "potential's_step_V": {"r²SCAN+rVV10": 0.481, "r²SCAN": 0.499, "PBEsol": 0.413, "LDA": 0.396, "HSE06": 0.491}, "gap_eV": {"r²SCAN+rVV10": 2.162, "r²SCAN": 2.138, "PBEsol": 1.775, "PBEsol with spin–orbit coupling": 1.757, "LDA": 1.79, "HSE06": 2.946}, "valence_and_conduction_edges_against_the_vacuum_above_eV": {"r²SCAN+rVV10": [-5.935, -3.772], "r²SCAN": [-5.946, -3.808], "PBEsol": [-5.744, -3.969], "PBEsol with spin–orbit coupling": [-5.725, -3.968], "LDA": [-5.899, -4.109], "HSE06": [-6.494, -3.548]}, "their_places": {"r²SCAN+rVV10": ["Γ", "Γ"], "PBEsol with spin–orbit coupling": ["Γ", "Γ"], "HSE06": ["Γ", "Γ"]}}, "other_forms'_energies_on_that_lattice_meV_per_cell": {"with no polar shift": {"r²SCAN+rVV10": 221.32, "r²SCAN": 274.38, "PBEsol": 197.32, "LDA": 185.82, "HSE06": 202.79}, "with the mobile ion in the middle plane, moved towards the other metal": {"r²SCAN+rVV10": 212.1, "r²SCAN": 252.06, "PBEsol": 183.83, "LDA": 189.61}, "with the mobile ion in the middle plane, moved towards the phosphorus": {"r²SCAN+rVV10": "relaxes to no shift", "r²SCAN": 273.26, "PBEsol": "relaxes to no shift", "LDA": "relaxes to no shift"}}, "reversal_with_the_lattice_held": {"barrier_meV_per_cell": {"r²SCAN+rVV10": 220.05, "r²SCAN": 265.56, "PBEsol": 196.7, "LDA": 185.82, "HSE06": 221.21}, "methods_agree_that_the_top_is_above_the_polar_form": "yes", "route": {"r²SCAN+rVV10": "By the form with the mobile ion in the middle plane, moved towards the other metal, with a top on each side of that.", "r²SCAN": "By the form with the mobile ion in the middle plane, moved towards the other metal, with a top on each side of that.", "PBEsol": "By the form with the mobile ion in the middle plane, moved towards the other metal, with a top on each side of that.", "LDA": "By the form with no polar shift, which is its top to within 0.5 meV."}, "r²SCAN+rVV10_path": {"note": "The second half is the first one's image.", "distance_over_all_atoms_A": [0.0, 0.27, 0.55, 0.85, 1.17, 1.42, 1.72], "energy_meV_per_cell": [0.0, 28.3, 89.7, 153.4, 204.8, 220.1, 212.1], "polar_shift_A": [1.36, 1.13, 0.87, 0.6, 0.33, 0.14, 0.0], "potential's_step_V": [0.48, 0.42, 0.34, 0.24, 0.13, 0.05, 0.0], "bonds_at_the_top_A": ["In: 1 S at 2.60, 1 S at 2.61, 1 S at 2.62, 1 S at 2.66, 1 S at 2.71, 1 S at 2.72", "Cu: 1 S at 2.35, 1 S at 2.44, 1 S at 2.49, 1 S at 2.52, 1 S at 2.80, 1 S at 3.07"], "largest_force_left_at_the_top_eV_per_A": 0.009}}, "r²SCAN+rVV10_structure_relaxed_from_a_polar_start": {"cell_A": [[5.2184, -3.0129, 0.0], [5.2184, 3.0129, 0.0], [0.0, 0.0, 18.0]], "fractional_positions": {"Cu": "0.3333 0.3333 0.5758", "In": "0.6667 0.6667 0.4860", "P": "0.0000 0.0000 0.5595; 0.0000 0.0000 0.4355", "S": "0.9699 0.3376 0.5938; 0.6677 0.3116 0.4064; 0.6925 0.9699 0.5938; 0.0207 0.6677 0.4064; 0.3376 0.6925 0.5938; 0.3116 0.0207 0.4064"}}, "run_times": ["r²SCAN+rVV10 relaxation in VASP, 3 runs (10 atoms): 843 to 1,274 s each on 32 vCPUs (AMD EPYC, Intel Xeon).", "r²SCAN+rVV10 relaxation in VASP, 7 runs (10 atoms): 433 to 1,921 s each on 16 vCPUs (AMD EPYC, Intel Xeon).", "r²SCAN+rVV10 single point and bands in VASP (10 atoms): 211 s on 32 vCPUs (AMD EPYC).", "r²SCAN+rVV10 elastic band in VASP, 3 runs (10 atoms): 1,881 to 4,133 s each on 32 vCPUs (AMD EPYC, Intel Xeon).", "r²SCAN relaxation in VASP, 6 runs (10 atoms): 580 to 1,946 s each on 16 vCPUs (AMD EPYC).", "r²SCAN single point and bands in VASP (10 atoms): 196 s on 32 vCPUs (AMD EPYC).", "r²SCAN relaxation in VASP, 2 runs (10 atoms): 924 to 1,236 s each on 32 vCPUs (AMD EPYC).", "r²SCAN elastic band in VASP, 3 runs (10 atoms): 2,141 to 2,661 s each on 32 vCPUs (AMD EPYC).", "PBEsol relaxation in VASP, 5 runs (10 atoms): 394 to 1,621 s each on 8 vCPUs (AMD EPYC).", "PBEsol single point and bands in VASP (10 atoms): 263 s on 16 vCPUs (AMD EPYC).", "PBEsol single point and bands with spin–orbit coupling in VASP (10 atoms): 633 s on 32 vCPUs (AMD EPYC).", "PBEsol relaxation in VASP, 2 runs (10 atoms): 753 to 785 s each on 16 vCPUs (AMD EPYC).", "PBEsol elastic band in VASP, 2 runs (10 atoms): 1,316 to 1,827 s each on 32 vCPUs (AMD EPYC).", "LDA relaxation in VASP, 5 runs (10 atoms): 244 to 1,582 s each on 8 vCPUs (AMD EPYC, Intel Xeon).", "LDA single point and bands in VASP (10 atoms): 158 s on 16 vCPUs (AMD EPYC).", "LDA relaxation in VASP, 2 runs (10 atoms): 474 to 754 s each on 16 vCPUs (AMD EPYC).", "LDA elastic band in VASP (10 atoms): 1,051 s on 32 vCPUs (AMD EPYC).", "HSE06 single point in VASP, 4 runs (10 atoms): 242 to 384 s each on 32 vCPUs (AMD EPYC, Intel Xeon).", "r²SCAN+rVV10 single points with spin in VASP (10 atoms): 369 s on 32 vCPUs (AMD EPYC).", "r²SCAN+rVV10 single points with spin in VASP (10 atoms): 411 s on 16 vCPUs (AMD EPYC)."]}